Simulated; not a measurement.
{"formula": "Ba5V5O14", "space_group": "C2", "property": "band gap and magnetic moments under pressure", "method": {"name": "r²SCAN+U (U = 1 eV on V), from cells of slightly less and more volume with the shape and atoms relaxed, at 0 K", "program": "dft", "known_error": "In our tests of r²SCAN on nine mostly stiff crystals without moments, the gap's dE/d ln V was on average 1.0 eV from the measured one and its dE/dP 7 meV per GPa, though a soft crystal's error per GPa can be many times that, and those tests say nothing of a magnet's slopes."}, "notes": ["The remaining notes are on the crystal's structure and ground state.", "In our tests on oxides, the gap in r²SCAN with a U missed measured ones by 0.5 eV on average, and was about as often too wide as too narrow.", "r²SCAN+U can choose the wrong magnetic order, or give one to a crystal that really has none."], "caution": "The crystal's structure or ground state is in some doubt; see the notes after the results.", "structure": {"cell": {"a": 10.009, "b": 5.782, "c": 12.004, "beta": 90.45}, "sites": [["Ba", "2a", 0, 0, 0], ["Ba", "4c", 0.1674, 0.5317, 0.7672], ["Ba", "4c", 0.1662, 0.5331, 0.4243], ["V", "2b", 0, 0.0288, 0.5], ["V", "4c", -0.0003, 0.0315, 0.7129], ["V", "4c", 0.1671, 0.5338, 0.1298], ["O", "4c", 0.0732, 0.2586, 0.6034], ["O", "4c", 0.0791, 0.8087, 0.599], ["O", "4c", 0.0841, 0.2816, 0.1795], ["O", "4c", 0.0826, 0.7762, 0.1972], ["O", "4c", 0.1514, 0.0359, 0.3942], ["O", "4c", 0.1659, 0.0356, 0.8075], ["O", "4c", 0.1712, 0.6029, 0.9914]], "relaxed_in": "r²SCAN+U (U = 1 eV on V)", "starting_structure": "a calculated one from the Materials Project"}, "values": {"gap_slope_with_pressure_meV_per_GPa": 14.5, "gap_slope_with_log_volume_eV": -1.51, "least_direct_gap_slope_with_log_volume_eV": -1.49, "log_moment_slope_with_log_volume": 0.13, "hydrostatic_bulk_modulus_GPa": 104}, "ground_state": {"method": "r²SCAN+U", "program": "dft", "energy_above_hull_meV_per_atom": 1, "band_gap_eV": 0.52, "magnetic_order": "ferromagnetic", "kind_of_order_is_decided_in_this_method": false}, "notes_on_the_results": {"notes": ["With 2% less and more volume (steps of 0.02 in ln V), and the shape and atoms relaxed, in the same magnetic order, the pressure changes by +2.19 and −1.99 GPa, which is a bulk modulus of 104 GPa. Each 1% of volume changes a by 0.35%, b by 0.36% and c by 0.29%, and the angles too.", "The r²SCAN+U gap changes by +32 meV when squeezed and by −29 meV when stretched, so dE/d ln V is −1.51 eV and dE/dP is 14.5 meV per GPa.", "The least direct gap changes by +31 meV when squeezed and by −29 meV when stretched, so its dE/d ln V is −1.49 eV and its dE/dP is 14.3 meV per GPa.", "The integral of the spin density's size, which is 0.32 μB per atom, changes by −0.26% when squeezed and by +0.26% when stretched, so d ln m/d ln V is 0.13. The net moment doesn't change.", "The remaining notes are on the crystal's structure and ground state.", "The lowest calculated mixture of competing phases rests on the fitted energy of V, with which that metal's compounds are usually off by 0.1 eV for each of its atoms, and seldom by over 0.3. Alloys and other metal-rich compounds of V are left out in r²SCAN+U, and one of them might lower the mixture.", "The magnetic order is undecided, since the lowest states are too close to rank with confidence.", "The gap depends on the order: in r²SCAN+U and on the same k-points, another state, with opposed spins and no net moment, has a gap that is 0.06 eV wider."]}, "run_times": {"this_property": ["r²SCAN+U relaxation in a fixed cell, 7 runs (24 atoms, 120 k-points, spin-polarised): from 98 s (5 steps) to 3.6 min (7 steps) on 16 vCPUs (AMD EPYC), summing to 17 min.", "r²SCAN+U single point with band energies, 3 runs (24 atoms, 120 k-points, bands at 32 k-points, spin-polarised): 43 to 52 s each on 16 vCPUs (AMD EPYC), summing to 2.4 min.", "Together these used 5.1 vCPU-hours."]}}